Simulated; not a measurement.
{"formula": "VAu4", "space_group": "I4/m", "property": "phonon spectrum", "method": {"name": "harmonic phonons by finite displacements in r²SCAN", "program": "The DFT code for the forces and phonopy 4.13 for the interpolation, with our own scripts for the force constants and sums", "known_error": "In our tests on crystals that r²SCAN makes magnetic metals, the highest optical frequency at Γ, without any longitudinal shift, was typically 4% from the measured one and at worst 19% (12 crystals), but it gave a stable ferromagnet (hcp Co) a large imaginary mode in two programs."}, "notes": ["The force constants are from frozen waves at 8 distinct wavevectors, on a superlattice that is at least 7 Å across.", "Its magnetic state has less symmetry than its space group, as has any distortion that comes with it, which can split modes, and where it makes two kinds of one named point, the softer is listed.", "The electrons are smeared by 0.15 eV, which weakens any anomaly that comes from the Fermi surface.", "On a superlattice under 10 Å across the displacements may be off by 5% or more, since it has few of the long waves on which they rest.", "The sums over the modes are given whether or not the crystal survives to each temperature, and leave out anharmonicity, thermal expansion, the electrons' part and the spins' part.", "The k-points can move a metal's low modes far: in our tests a denser mesh raised one by half in one metal, and made a large imaginary one real in another.", "An instability that the Fermi surface causes between the calculated wavevectors could be missed, as could a weak one to a uniform strain.", "The Debye temperature is that of a Debye spectrum with the same mean frequency, and can lie far from the usual one, which rests on the sound waves.", "The dispersion's lines are in the reciprocal axes of the conventional cell, and run from Γ up to the wave that doubles the primitive cell. A point with * is interpolated, which is least sure for the lowest branches, and can make a real mode imaginary. On a superlattice under 10 Å across, a low mode with * can be off by half or more, as one was in our test of HfVGe. The moments make some equivalent directions unlike. Each line is only one of those, and its indices don't say which.", "Wavevectors q are in the reciprocal axes of the conventional cell.", "The values leave out spin–orbit coupling.", "The remaining notes are on the crystal's structure and ground state.", "r²SCAN can give a metal moments that are too large, or that the real one lacks, and can choose the wrong order."], "caution": "The crystal's structure or ground state is in some doubt; see the notes after the results.", "values": {"has_imaginary_modes": false, "highest_frequency_cm-1": 198, "optical_frequencies_at_gamma_cm-1": [64, 87, 93, 102, 103, 108, 110, 124, 141, 180, 185, 190], "frequencies_at_zone_boundary_cm-1": {"q = (1/2, 1/2, 0)": [50, 51, 59, 60, 79, 84, 92, 101, 105, 122, 128, 132, 182, 187, 194], "q = (0, 0, 1)": [54, 64, 68, 70, 70, 71, 83, 114, 116, 118, 123, 124, 187, 191, 197], "q = (1/2, 0, 1/2)": [55, 58, 64, 66, 74, 76, 89, 96, 101, 128, 132, 137, 182, 183, 193]}, "dispersion_cm-1": {"(ζ, 0, 0)": {"ζ = 0": [0, 0, 0, 64, 87, 93, 102, 103, 108, 110, 124, 141, 180, 185, 190], "ζ = 1/4*": [18, 23, 42, 64, 81, 87, 99, 105, 106, 116, 126, 139, 182, 185, 190], "ζ = 1/2*": [34, 43, 64, 72, 78, 79, 91, 99, 110, 122, 126, 134, 185, 187, 192], "ζ = 3/4*": [48, 60, 62, 70, 72, 79, 90, 103, 114, 121, 123, 129, 186, 190, 195], "ζ = 1": [54, 64, 68, 70, 70, 71, 83, 114, 116, 118, 123, 124, 187, 191, 197]}, "(ζ, ζ, 0)": {"ζ = 0": [0, 0, 0, 64, 87, 93, 102, 103, 108, 110, 124, 141, 180, 185, 190], "ζ = 1/8*": [14, 16, 30, 64, 84, 89, 100, 105, 109, 112, 125, 140, 181, 185, 190], "ζ = 1/4*": [27, 32, 57, 64, 78, 81, 95, 107, 108, 117, 126, 137, 181, 186, 191], "ζ = 3/8*": [39, 46, 60, 71, 76, 79, 89, 106, 106, 120, 127, 134, 182, 187, 193], "ζ = 1/2": [50, 51, 59, 60, 79, 84, 92, 101, 105, 122, 128, 132, 182, 187, 194]}, "(0, 0, ζ)": {"ζ = 0": [0, 0, 0, 64, 87, 93, 102, 103, 108, 110, 124, 141, 180, 185, 190], "ζ = 1/4*": [32, 32, 59, 64, 86, 86, 89, 92, 112, 119, 121, 144, 179, 184, 191], "ζ = 1/2*": [58, 60, 61, 72, 72, 80, 82, 89, 117, 119, 122, 147, 180, 185, 193], "ζ = 3/4*": [62, 63, 66, 66, 74, 75, 76, 98, 115, 117, 132, 136, 184, 189, 196], "ζ = 1": [54, 64, 68, 70, 70, 71, 83, 114, 116, 118, 123, 124, 187, 191, 197]}}, "density_of_states": {"bin_width_cm-1": 10, "percent_of_modes": [0, 0, 1, 2, 4, 7, 12, 9, 8, 8, 7, 6, 7, 7, 2, 0, 0, 2, 11, 7]}, "mean_frequency_cm-1": 108, "mean_frequency_by_element_cm-1": {"V": 176, "Au": 91}, "debye_temperature_of_the_mean_frequency_K": 208, "widest_gap_cm-1": 26, "branch_groups": [{"branches": 12, "range_cm-1": [0, 147], "kinetic_energy_percent": {"Au": 97}}, {"branches": 3, "range_cm-1": [173, 198], "kinetic_energy_percent": {"V": 88, "Au": 12}}], "zero_point_energy_meV_per_atom": 20.1, "vibrational_free_energy_meV_per_atom": {"50 K": 19, "100 K": 12, "200 K": -17, "298 K": -57, "600 K": -225, "1000 K": -507}, "vibrational_entropy_J_per_K_mol_atoms": {"50 K": 7.6, "100 K": 19.2, "200 K": 34.5, "298 K": 44.1, "600 K": 61.3, "1000 K": 73.9}, "isochoric_heat_capacity_J_per_K_mol_atoms": {"50 K": 12.7, "100 K": 20.1, "200 K": 23.5, "298 K": 24.3, "600 K": 24.8, "1000 K": 24.9}, "isochoric_specific_heat_at_298_K_J_per_g_K": 0.145, "mean_on_site_force_constant_N_per_m": {"V": 96, "Au": 110}, "rms_displacement_along_one_axis_at_298_K_Å": {"V": 0.087, "Au": 0.089}, "rms_displacement_along_one_axis_at_0_K_Å": {"V": 0.045, "Au": 0.033}, "rms_displacement_by_axis_at_298_K_Å": {"V": {"c": 0.086, "perpendicular to c": 0.088}, "Au": {"c": 0.087, "perpendicular to c": 0.089}}}, "structure": {"cell": {"a": 6.528, "c": 3.997}, "sites": [["V", "2a", 0, 0, 0], ["Au", "8h", 0.2052, 0.3971, 0]], "relaxed_in": "r²SCAN", "starting_structure": "a calculated one from the Materials Project"}, "ground_state": {"method": "r²SCAN", "program": "dft", "energy_above_hull_meV_per_atom": 17, "magnetic_order": "antiferromagnetic"}, "notes_on_the_results": {"notes": ["The zone's boundary is listed only where a wave doubles the cell. The softest mode there has 100% of its kinetic energy on Au, and moves the atoms mostly perpendicular to c. Au moves furthest.", "The forces are those of its calculated antiferromagnetic order at 0 K.", "The remaining notes are on the crystal's structure and ground state.", "In its magnetic order, a distortion strains the crystal by up to 0.4%, which is averaged out in the structure that is given."]}, "run_times": {"this_property": ["r²SCAN single point, 82 runs (spin-polarised): from 3.5 min (10 atoms, 700 k-points) to 80 min (20 atoms, 350 k-points) on 16 vCPUs, summing to 26 h.", "phonopy, phonon spectrum and thermal properties from given force constants (5 atoms): 1 s on 4 vCPUs (AMD EPYC).", "phonopy, phonon density of states from given force constants (5 atoms): 1 s on 4 vCPUs (AMD EPYC).", "phonopy, phonon dispersion from given force constants (5 atoms): 1 s on 4 vCPUs (AMD EPYC).", "Together these used 416 vCPU-hours."]}}